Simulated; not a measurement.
{"material": "amorphous B₀.₇Sc₀.₃O₁.₅ on AlGaAs₂", "family": "amorphous insulators on silicon, germanium and other cubic channels", "design": {"channel": "AlGaAs2", "host": "B", "guest": "Sc", "share": 0.3, "nitrogen": 0}, "what": "band alignment of amorphous B₀.₇Sc₀.₃O₁.₅ and AlGaAs₂(001), as the mean of 10 stacks", "method": "A stack is periodic, with two abrupt interfaces on AlGaAs₂(001), and has no native oxide, interlayer, hydrogen or fixed charge. Both of the channel's faces end in Al and Ga. The insulator has just enough extra anions to take the electrons of the faces' cut bonds. The channel is an unstrained, ordered cell of eight atoms, and not a random alloy. The insulator was melted and quenched between the faces by the learned potential PET-MAD, with every mass set to 25 u, under restraints that keep the channel whole, its back bonds free of anions, the anions apart and the film unpolarised. Then r²SCAN relaxed it for up to about eight steps at one k-point, with the channel's inner planes held, and lined up the two sides by the potentials at their atoms. The insulator's edges are medians over 6 cells of the glass alone, which PET-MAD quenched and r²SCAN relaxed. They are from PBE0 with 1/ε∞ of exact exchange, in one snapshot of PET-MAD's zero-point and 300 K vibrations. The channel's edges are HSE06's at r²SCAN's lattice, with the valence edge raised as spin–orbit coupling raises r²SCAN's. The code is our DFT code, but for the channel's lattice and spin–orbit shift and the glass's ε∞, which are VASP's. The optical permittivity is from r²SCAN in VASP.", "check_against_measurements": {"summary": "This method failed its check, against internal photoemission from one group on 12 channels and photoemission from seven groups on silicon. Between channels, a change in the insulator's conduction edge over the channel's valence edge was 0.68 eV off (root mean square), where 0.5 was allowed and predicting no change gives 0.70. A change of insulator was 0.69 eV off for electrons, against 0.64, and 0.87 for holes, against 0.92. Without silica, both were about twice as far off as predicting no change. Against internal photoemission, the conduction edges of insulators other than silica lay 0.5 eV too low on silicon, on average, and 0.5 eV too high on germanium. Barriers for holes were 0.7 eV too high on average, and Al₂O₃'s and HfO₂'s on silicon 0.9 to 2.3 eV too high. Nine of the alloy channels weren't compared, SiGe among them. The channel's gap, which the barrier for electrons subtracts, is unchecked, as are the density, the permittivity and the bonds.", "properties": {}}, "caveats": ["The potential feels no long-range field, and it sets where the ions near the interface end up, and so the interface's dipole. Melting eight pairs again in r²SCAN moved their mean barriers by up to 0.7 eV, and the standard errors leave that out.", "A stack has a gap if r²SCAN gives it over 0.3 eV at its one k-point. The others are averaged in, and the mean is unsound if they are the majority.", "By our own rule, a cell is partly crystallised if its cations' strongest Bragg peak is over half a perfect crystal's. Glassy ones have 0.15 to 0.4 of it, and some lie between.", "The hybrid's gaps of these glasses can miss those of real films by about 2 eV either way. Silica's is 9.9 eV against a measured 8.9 (Afanas'ev and Stesmans, 2000)."], "percent_of_stacks_with_a_gap": 100.0, "channel_gap_ev": 1.736, "values": {"electron_barrier_ev": 2.104, "hole_barrier_ev": 4.394, "insulator_gap_ev": 8.234, "density_g_cm3": 2.281, "optical_permittivity": 2.576}, "standard_errors_of_sampling": {"electron_barrier_ev": 0.14, "hole_barrier_ev": 0.161, "insulator_gap_ev": 0.125, "density_g_cm3": 0.024, "optical_permittivity": 0.023}, "standard_deviation_between_stacks_ev": 0.391, "with_the_glass_edges_from": {"r2scan": {"electron_barrier_ev": 0.732, "hole_barrier_ev": 2.427}, "hse06": {"electron_barrier_ev": 1.326, "hole_barrier_ev": 3.239}, "dielectric_dependent_pbe0_at_rest": {"electron_barrier_ev": 2.124, "hole_barrier_ev": 4.555}}, "partly_crystallised_but_counted_with_the_rest": {"stacks": "0 of 10", "cells_of_the_glass": "0 of 6"}, "definitions": "The barrier for holes is the channel's valence edge less the insulator's, and that for electrons is the insulator's conduction edge less the channel's. By our own rule, the glass's valence edge passes over one filled level for every 20 anions, which in oxides usually puts it 0.2 to 0.7 eV under the highest, and with nitrogen can put it further. Its conduction edge passes over up to as many empty levels that are spread over fewer than ten atoms.", "run_times": ["r²SCAN and HSE06 on the channel's crystal in our DFT code (8 atoms): 41 s on 16 vCPUs (AMD EPYC).", "melt, quench and vibrations of the glass with PET-MAD, 6 runs (125 atoms): 2,438 to 2,941 s each on 4 vCPUs (AMD EPYC).", "r²SCAN relaxation of the glass in our DFT code, 6 runs (125 atoms): 363 to 1,267 s each on 16 vCPUs (AMD EPYC, Intel Xeon).", "levels of the glass in our DFT code, once with HSE06 and twice with dielectric-dependent PBE0, 6 runs (125 atoms): 294 to 540 s each on 16 vCPUs (AMD EPYC).", "melt and quench of the insulator on the channel with PET-MAD, 10 runs (250 atoms): 692 to 1,489 s each on 16 vCPUs (AMD EPYC, Intel Xeon).", "r²SCAN relaxation of the stack in our DFT code, 10 runs (250 atoms): 233 to 626 s each on 16 vCPUs (AMD EPYC, Intel Xeon)."]}